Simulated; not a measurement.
{"formula": "HfH2", "space_group": "I4/mmm", "property": "dilute substitutional solute", "of": {"solute": "Mn"}, "method": {"name": "r²SCAN supercell, relaxed in a fixed cell and corrected for its strain", "program": "dft", "known_error": "In pure non-magnetic metals, plain r²SCAN missed 22 measured heats of solution by 0.13 eV on average and up to 0.5, 32 changes of volume by 0.6 Å³ and up to 3.8, with transition metals' the worst, and 18 bindings with a vacancy by 0.07 eV and up to 0.2, and all three heats at saturation were 0.3 to 0.7 eV too high; no compound was checked."}, "notes": ["One atom of Mn took the place of one of Hf or H in a supercell of 81 atoms that repeats every 9.8 Å, and the atoms were relaxed in the fixed cell. Each of two unlike sites was calculated.", "The values leave out spin–orbit coupling."], "caution": "Some of these results are doubtful; see the notes after them.", "values": {"replaces": "Hf", "heat_of_solution_from_its_element_eV": 1.08, "chemical_potential_of_the_replaced_atom_for_that_heat_from_its_element_eV": -0.38, "heat_of_solution_at_saturation_eV": 1.18, "change_of_volume_Å3_per_solute_atom": -3.3, "solute_moment_μB": 3.4}, "structure": {"cell": {"a": 3.465, "c": 4.308}, "sites": [["Hf", "2a", 0, 0, 0], ["H", "4d", 0, 0.5, 0.25]], "relaxed_in": "r²SCAN", "starting_structure": "a measured one from the Crystallography Open Database"}, "ground_state": {"method": "r²SCAN", "program": "dft", "energy_above_hull_meV_per_atom": 0, "magnetic_order": "none"}, "notes_on_the_results": {"notes": ["Its heat of solution on Hf is 1.08 eV, counted from antiferromagnetic δ-Mn (space group Im-3m, lower in r²SCAN than its usual form). By these energies the host can't form from its gas at 1000 K and 1 bar, so that is in the growth that needs the least of it, with a chemical potential, counted from the element at 0 K, of −0.38 eV for Hf, in equilibrium with solid Hf₂H₃ (structure by analogy). The heat would be 4.47 eV on H. At saturation the heat on Hf is 1.18 eV, with chemical potentials, counted from the elements at 0 K, of −0.10 eV for Mn and −0.38 eV for Hf, in equilibrium with solid Hf₂H₃ (structure by analogy) and solid HfMn₂ from the Materials Project. That heat depends on how stable solid Hf₂H₃ really is, for which only a predicted structure was used. The higher the heat at saturation, the less dissolves.", "With the Mn on Hf, relaxing moves the nearest atoms: 8 H by 0.03 Å inwards. The Mn stays on the site, and as nearest neighbours has 8 H at 2.01 Å. By the cell's stress and the host's bulk modulus, each atom of Mn would shrink the crystal by 3.3 Å³, or 38% of a mean atom's volume. The Mn has a moment of 3.41 μB. A real solute's may fluctuate or be screened, which this calculation can't show, and its size and heat depend on it. The cell has a net moment of 3.14 μB, along the solute's.", "On H the Mn would change the volume by +17.0 Å³, ends 1.71 Å off the site, has next to no moment, and has 3 H at 1.67 Å.", "No site between the atoms was calculated. Each cell was relaxed again after the Mn had been pushed 0.3 Å off its place, so that no symmetry could hold it. That lowered the cell's energy by 2.55 eV for the lone Mn on H, and the results above are for that form. A lower form may still have been missed. Zero-point motion and the entropy of vibrations are left out."]}, "run_times": {"this_property": ["Choice of a supercell: 3 s on 16 vCPUs (AMD EPYC).", "r²SCAN single point, 3 runs (3 atoms, 5,184 k-points): 10 to 12 s each on 4 vCPUs (Intel Xeon), summing to 33 s.", "r²SCAN single point, 6 runs (81 atoms): from 27 s (3×3×3 k-mesh, spin-polarised) to 12 min (192 k-points) on 16 vCPUs (Intel Xeon), summing to 24 min.", "r²SCAN relaxation in a fixed cell, 12 runs (81 atoms, 3×3×3 k-mesh): from 15 s (3 steps) to 20 min (spin-polarised, 15 steps) on 16 vCPUs, summing to 64 min.", "Together these used 23 vCPU-hours.", "Its runs, timed or not, include those on the perfect crystal, but not any shared ones behind its elements' energies and its competing phases."]}}